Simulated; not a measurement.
{"formula": "CdZnTe2", "space_group": "P-4m2", "property": "Seebeck coefficient against doping and temperature", "of": {"carriers": "holes"}, "method": {"name": "Boltzmann equation at a constant relaxation time, on r²SCAN's bands with spin–orbit coupling and without rVV10", "program": "The DFT code and BoltzTraP2 26.3.1"}, "notes": ["BoltzTraP2 interpolated the bands from 126 k-points that symmetry leaves distinct, and misses further points near the edges by about 1 meV.", "Each mass is that of one parabolic band with as many holes and the same conductivity or Seebeck coefficient.", "The values without an axis are for grains of all orientations side by side.", "While one sign of carrier conducts, the coefficient depends on how the relaxation time changes with energy, and not on its length. The second set of values has scattering in proportion to the density of states, which in doped crystals missed measurements by more, nearly always falling short, and sometimes had the wrong sign.", "The highest power factor is sought among the dopings of 10¹⁷ to 10²¹ per cm³ that give the coefficient the carriers' own sign, and leave the Fermi level within 0.5 eV of the gap.", "Doping only moves the Fermi level in the static crystal's bands, which is crude at 10²¹ per cm³. Phonon drag and polarons are left out, and whether the crystal can be so doped or so heated isn't calculated.", "The remaining notes are on the crystal's structure and ground state.", "The gap in r²SCAN+rVV10 is typically 20 to 30% too narrow, by our tests.", "With spin–orbit coupling a gap in r²SCAN+rVV10 is usually too narrow, so it needn't be nearer the real one than the gap without."], "caution": "Some of these results are doubtful; see the notes after them.", "structure": {"cell": {"a": 4.436, "c": 6.346}, "sites": [["Cd", "1a", 0, 0, 0], ["Zn", "1c", 0.5, 0.5, 0.5], ["Te", "2g", 0, 0.5, 0.2705]], "relaxed_in": "r²SCAN+rVV10", "starting_structure": "an ordered model of a disordered alloy, made by putting other elements into a structure from the Materials Project or the Crystallography Open Database and relaxing it with the learned potential PET-OMat"}, "values": {"net_doping_per_cm3": [1e+18, 1e+19, 1e+20, 1e+21], "seebeck_coefficient_microvolt_per_K": {"300 K": [410, 236, 109, 30], "600 K": [550, 356, 181, 61], "900 K": [617, 421, 234, 93]}, "seebeck_coefficient_with_scattering_by_density_of_states_microvolt_per_K": {"300 K": [282, 118, 60, 6], "600 K": [433, 245, 110, 18], "900 K": [501, 322, 154, 34]}, "seebeck_coefficient_by_axis_microvolt_per_K": {"a": {"300 K": [398, 227, 108, 30], "600 K": [545, 352, 180, 61], "900 K": [615, 419, 233, 93]}, "c": {"300 K": [442, 259, 111, 29], "600 K": [560, 365, 183, 62], "900 K": [621, 425, 235, 92]}}, "conductivity_over_relaxation_time_1e18_per_ohm_m_s": {"300 K": [0.058, 0.53, 4.7, 38], "600 K": [0.048, 0.48, 4.5, 37], "900 K": [0.045, 0.44, 4.3, 36]}, "conductivity_over_relaxation_time_by_axis_1e18_per_ohm_m_s": {"a": {"300 K": [0.063, 0.56, 4.7, 38], "600 K": [0.049, 0.48, 4.5, 37], "900 K": [0.045, 0.45, 4.3, 36]}, "c": {"300 K": [0.047, 0.46, 4.7, 38], "600 K": [0.046, 0.46, 4.5, 37], "900 K": [0.044, 0.44, 4.3, 36]}}, "undoped_seebeck_coefficient_microvolt_per_K": {"600 K": -664, "900 K": -430}, "undoped_seebeck_coefficient_with_scattering_by_density_of_states_microvolt_per_K": {"600 K": -969, "900 K": -650}, "undoped_seebeck_coefficient_by_axis_microvolt_per_K": {"a": {"600 K": -666, "900 K": -436}, "c": {"600 K": -661, "900 K": -419}}, "undoped_conductivity_over_relaxation_time_1e18_per_ohm_m_s": {"600 K": 3.6e-05, "900 K": 0.0029}, "undoped_conductivity_over_relaxation_time_by_axis_1e18_per_ohm_m_s": {"a": {"600 K": 3.7e-05, "900 K": 0.003}, "c": {"600 K": 3.4e-05, "900 K": 0.0028}}, "undoped_carriers_of_each_sign_per_cm3": {"600 K": 130000000000000.0, "900 K": 1.2e+16}, "fermi_level_below_the_valence_band_top_eV": {"300 K": [-0.05, 0.02, 0.12, 0.4], "600 K": [-0.18, -0.05, 0.09, 0.39], "900 K": [-0.33, -0.15, 0.05, 0.37]}, "conductivity_mass_in_electron_masses": {"300 K": [0.49, 0.53, 0.6, 0.74], "600 K": [0.59, 0.59, 0.62, 0.76], "900 K": [0.63, 0.64, 0.65, 0.78]}, "seebeck_mass_in_electron_masses": {"300 K": [0.52, 0.61, 0.86, 0.99], "600 K": [0.78, 0.79, 0.88, 1.0], "900 K": [0.88, 0.88, 0.92, 1.1]}, "highest_power_factor_over_relaxation_time_1e10_W_per_m_K2_s": {"300 K": 5.5, "600 K": 16, "900 K": 31}, "doping_at_that_power_factor_per_cm3": {"300 K": 1e+20, "600 K": 2e+20, "900 K": 6e+20}, "seebeck_coefficient_at_that_power_factor_microvolt_per_K": {"300 K": 101, "600 K": 125, "900 K": 115}, "gap_of_these_bands_eV": 1.15}, "ground_state": {"method": "r²SCAN+rVV10", "program": "dft", "energy_above_hull_meV_per_atom": 12, "magnetic_order": "none"}, "notes_on_the_results": {"notes": ["The bands have a gap of 1.15 eV, against a gap of 1.41 eV without spin–orbit coupling.", "Within 0.3 eV of their top, the valence bands have maxima at Γ (one valley) and at Γ (one valley, 0.08 eV lower).", "The undoped values hang on the gap, and the coefficient above all on the assumption that electrons and holes have the same relaxation time. At 600 and 900 K they hold only for a perfect crystal, since a real one's defects can outnumber so few carriers. At 600 K the coefficient can be tens of μV/K off, since the sums count no state over 18 kT from the Fermi level. At 300 K the gap is too wide for the sums to give them.", "The remaining notes are on the crystal's structure and ground state.", "Another structure of this formula, one from the Materials Project in space group I-42d, lies 8 meV per atom below the crystal."], "on_the_method": {"known_error": "In our only tests with gaps over 1 eV in r²SCAN, on three oxides and TiCoSb, whose gaps reach 2.2 eV, it fell short of all 14 measured coefficients, typically by a third."}}, "run_times": {"this_property": ["r²SCAN single point, 2 runs (4 atoms): 5 s (72 k-points) and 7 s (294 k-points) on 4 vCPUs (AMD EPYC).", "r²SCAN single point with band energies, 2 runs (4 atoms, 72 k-points): 4 s (bands at 13 k-points) and 10 s (bands at 66 k-points) on 4 vCPUs (AMD EPYC).", "r²SCAN+SOC single point with band energies, 4 runs (4 atoms, 72 k-points): from 16 s (bands at 17 k-points) to 26 s (bands at 60 k-points) on 4 vCPUs (Intel Xeon), summing to 84 s.", "BoltzTraP2, band interpolation and Boltzmann transport (4 atoms, 10 bands, 126 irreducible k-points): 10 s on 4 vCPUs (AMD EPYC).", "BoltzTraP2, band interpolation and search for valleys (4 atoms, 10 bands, 126 irreducible k-points): 7 s on 4 vCPUs (AMD EPYC).", "Together these used 8.5 vCPU-minutes."]}}